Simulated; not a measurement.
{"formula": "BaBi2Sb", "space_group": "P4/mmm", "property": "electric field gradients and quadrupole couplings", "method": {"name": "r²SCAN+rVV10", "program": "dft", "known_error": "In our tests on 74 crystals, 83 quadrupole couplings of various elements lay typically 10% from the measured ones, and within 25% four times in five, though small ones can be far off."}, "notes": ["The gradients are for atoms at rest. Vzz is the tensor's principal value of largest size. A coupling is the size of eQVzz/h, for the isotope's tabulated quadrupole moment Q (Stone, IAEA, INDC(NDS)-0833, 2021, and for Bi arXiv:2503.19488). The gradients are calculated with harder PAW data than usual, which can change the gradients at elements other than Bi by about a tenth.", "Spin–orbit coupling is left out, which can move the gradients at and beside Bi and Sb. In our tests it moved some heavy elements' by next to nothing, and Bi's in Bi₂Se₃ by over half."], "caution": "Some of these results are doubtful; see the notes after them.", "values": {"sites": {"Ba": {"Vzz_1e21_V_per_m2": 2.2, "asymmetry": 0.0, "isotope": "137Ba", "quadrupole_coupling_size_MHz": 12.6, "highest_NQR_line_MHz": 6.28}, "Bi": {"Vzz_1e21_V_per_m2": 57.8, "asymmetry": 0.12, "Vzz_axis": "at right angles to c", "isotope": "209Bi", "quadrupole_coupling_size_MHz": 589, "highest_NQR_line_MHz": 98.1}, "Sb": {"Vzz_1e21_V_per_m2": 30.8, "asymmetry": 0.0, "isotope": "121Sb", "quadrupole_coupling_size_MHz": 405, "highest_NQR_line_MHz": 122}}}, "structure": {"cell": {"a": 5.003, "c": 5.174}, "sites": [["Ba", "1a", 0, 0, 0], ["Bi", "2e", 0, 0.5, 0.5], ["Sb", "1c", 0.5, 0.5, 0]], "relaxed_in": "r²SCAN+rVV10", "starting_structure": "a calculated one from the Alexandria database"}, "ground_state": {"method": "r²SCAN+rVV10", "program": "dft", "energy_above_hull_meV_per_atom": 102, "magnetic_order": "none"}, "notes_on_the_results": {"notes": ["Among the atoms of Bi, Vzz lies along 2 different directions.", "By Löwdin's projections, Bi's p orbital along the axis of Vzz holds 0.91 electrons, and the two across it 1.10 each on average. These counts move charge from anions to cations, so they compare only between sites with like neighbours, and to about 0.03 electron. In our tests an imbalance of under 0.2 electron followed the gradient poorly.", "At Ba and Sb, a coarser mesh of k-points may change the gradient by up to a quarter, or by 0.04 × 10²¹ V/m² where it is small."]}, "run_times": {"this_property": ["r²SCAN+rVV10 single point with electric field gradients, 2 runs (4 atoms, 800 eV cutoff): 22 s (2,816 k-points) and 66 s (7,680 k-points) on 16 vCPUs (Intel Xeon).", "r²SCAN+rVV10 single point (4 atoms, 1,600 k-points): 60 s on 4 vCPUs (Intel Xeon).", "Together these used 27 vCPU-minutes."]}}